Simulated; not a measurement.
{"formula": "HgZnPdF6", "space_group": "P-31c", "property": "effective masses", "method": {"name": "r²SCAN without spin–orbit coupling or phonons, as the bare bands' conductivity masses, averaged over each edge's carriers at 300 K", "program": "The DFT code and BoltzTraP2 26.3.1", "known_error": "We have no test on magnets or on bands as narrow as its holes', whose masses depend strongly on the functional, and whose real carriers often hop as small polarons."}, "notes": ["A carrier's mass is the harmonic mean over directions.", "The distance to the next band is the least at one k-point, among the states within 0.1 eV of the edge.", "Spin–orbit coupling on its heavy atoms can change the masses markedly.", "The moments are held in their order, which a real crystal may have lost at 300 K. Another order, even of nearly the same energy, can halve or double a heavy mass.", "Values are capped at 50 mₑ. A heavier mass is only rough, and the interpolation's noise can make it far too light.", "The remaining notes are on the crystal's structure and ground state.", "r²SCAN can choose the wrong magnetic order, or give one to a crystal that really has none."], "caution": "Some of these results are doubtful; see the notes after them.", "values": {"electron_mass_mₑ": 0.49, "electron_masses_by_direction_mₑ": {"in the ab plane": 0.48, "along c": 0.5}, "electron_density_of_states_mass_mₑ": 0.48, "effective_density_of_conduction_states_at_300_K_per_cm3": 8.3e+18, "conduction_bottom_at": "Γ", "distance_to_the_next_conduction_band_of_its_spin_eV": 0.69, "hole_mass_mₑ": 14, "hole_masses_by_direction_mₑ": {"in the ab plane": 10, "along c": "over 50"}, "hole_density_of_states_mass_mₑ": 15, "effective_density_of_valence_states_at_300_K_per_cm3": 1.4e+21, "valence_top_at": "A", "distance_to_the_next_valence_band_of_its_spin_eV": 0.0}, "structure": {"cell": {"a": 5.497, "c": 9.576}, "sites": [["Hg", "2b", 0, 0, 0], ["Zn", "2c", "1/3", "2/3", 0.25], ["Pd", "2d", "2/3", "1/3", 0.25], ["F", "12i", 0.02, 0.36, 0.1349]], "relaxed_in": "r²SCAN", "starting_structure": "a calculated one from the Alexandria database"}, "ground_state": {"method": "r²SCAN", "program": "dft", "energy_above_hull_meV_per_atom": 38, "magnetic_order": "antiferromagnetic"}, "notes_on_the_results": {"notes": ["Holes, whose edge lies at A: 10.4 mₑ in the ab plane and 71 along c, with a harmonic mean of 14.5. Their density-of-states mass, with all bands and valleys, is 14.7 mₑ. Two bands of one spin meet at the edge, to within 5 meV.", "The gap of these bands, 1.65 eV, is well under HSE06's, 3.17, so their edges may be other states than the real ones, or have other shapes.", "The remaining notes are on the crystal's structure and ground state.", "Without a U, the gap in r²SCAN of a compound with moments on an open d shell can be several times too narrow."]}, "run_times": {"this_property": ["r²SCAN single point with band energies, 6 runs (18 atoms, 196 k-points, spin-polarised): from 23 s (bands at 1 k-point) to 2.0 min (bands at 320 k-points) on 16 vCPUs (Intel Xeon), summing to 5.7 min.", "BoltzTraP2, band interpolation and Boltzmann transport (18 atoms, 10 bands, 107 irreducible k-points): 10 s on 4 vCPUs (AMD EPYC).", "Together these used 92 vCPU-minutes."]}}